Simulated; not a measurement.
{"material": "amorphous Fe₆₀Co₂₉Nb₁₁", "nominal_atomic_percent": {"Co": 29.0, "Fe": 60.0, "Nb": 11.0}, "how_its_cells_were_made": "The learned potential PET-OMat-S 1.0 cooled 4 melts of about 100 atoms (starting temperature 1800 K) at 14 to 130 K/ps, with its pressure corrected to DFT's, to 45% of their starting temperature, and then to 300 K in a few ps. VASP, in r²SCAN at one k-point, with collinear spin from a ferromagnetic start, then relaxed each glass's atoms and volume at 0 K. So fast a quench leaves more disorder than a real glass has, and the composition may really crystallise or unmix.", "cell": "Number 2 of 4. One cell's values scatter about the glass's.", "atoms_in_the_cell": {"Co": 29, "Fe": 60, "Nb": 11}, "structure": {"method": "A learned potential's quench, relaxed in r²SCAN by VASP.", "cubic_cell_side_angstrom": 10.738, "positions_angstrom": {"Co": [[1.48, 2.06, 10.14], [5.97, 10.22, 5.95], [5.3, 3.45, 7.85], [7.04, 3.72, 1.9], [5.67, 3.59, 3.76], [2.14, 10.58, 7.19], [2.1, 4.88, 2.1], [0.0, 6.54, 1.32], [5.6, 7.46, 0.72], [5.83, 5.91, 4.69], [8.99, 2.96, 6.06], [5.96, 0.88, 8.41], [9.28, 2.66, 2.12], [10.04, 2.26, 8.44], [5.14, 9.88, 3.63], [8.96, 7.19, 7.85], [1.67, 3.95, 4.31], [1.11, 10.2, 4.89], [0.16, 1.1, 6.57], [2.79, 4.61, 8.08], [5.65, 7.33, 8.94], [6.93, 5.6, 0.23], [10.34, 8.61, 2.87], [8.36, 7.78, 1.54], [6.93, 9.36, 8.11], [5.27, 1.15, 2.34], [3.49, 3.03, 3.01], [9.31, 6.43, 3.39], [3.58, 8.12, 10.16]], "Fe": [[1.85, 8.84, 8.88], [4.84, 5.69, 6.95], [8.25, 4.05, 4.0], [5.57, 9.46, 9.97], [3.29, 1.44, 0.91], [9.17, 9.34, 8.76], [10.31, 5.01, 5.26], [3.35, 0.11, 9.4], [3.56, 10.17, 5.36], [7.44, 1.61, 1.18], [6.44, 3.11, 9.99], [4.4, 9.27, 7.65], [8.84, 3.44, 10.25], [7.66, 2.7, 8.05], [5.46, 0.89, 0.01], [2.09, 2.13, 7.89], [9.55, 10.25, 4.72], [1.13, 6.43, 3.48], [1.71, 6.13, 10.21], [0.5, 0.02, 2.57], [4.41, 7.84, 5.38], [1.33, 2.35, 2.08], [0.01, 9.41, 7.05], [1.63, 10.56, 0.43], [1.4, 8.35, 1.1], [8.39, 8.78, 6.31], [9.57, 5.81, 9.9], [2.73, 3.88, 0.22], [10.23, 1.35, 0.49], [9.86, 9.48, 0.52], [7.74, 7.95, 10.08], [2.24, 1.64, 5.21], [6.63, 9.74, 1.54], [9.4, 4.59, 7.65], [4.0, 2.5, 9.43], [10.68, 7.86, 9.76], [4.01, 9.61, 1.31], [10.6, 4.41, 2.95], [8.19, 6.19, 5.6], [8.86, 5.1, 1.45], [7.07, 6.08, 2.74], [4.7, 1.41, 4.56], [8.82, 10.62, 2.3], [0.65, 4.08, 9.08], [0.86, 3.62, 6.58], [2.91, 0.45, 3.1], [0.39, 0.23, 9.01], [6.81, 4.29, 6.08], [5.08, 7.65, 2.96], [4.89, 5.3, 1.98], [2.17, 8.33, 6.33], [2.16, 5.93, 5.77], [4.97, 3.14, 1.05], [0.23, 4.09, 0.61], [3.19, 6.85, 1.44], [3.59, 5.69, 3.9], [6.42, 7.51, 6.66], [3.28, 7.0, 8.04], [6.33, 2.04, 6.1], [4.17, 1.15, 7.02]], "Nb": [[0.63, 6.44, 7.73], [10.4, 2.05, 4.3], [3.81, 3.64, 5.79], [7.17, 5.35, 8.48], [7.4, 1.15, 3.97], [10.47, 7.71, 5.21], [8.43, 0.54, 6.82], [4.49, 5.32, 9.9], [7.51, 8.59, 3.98], [2.51, 8.52, 3.52], [8.1, 0.53, 9.88]]}}, "density": {"method": "The volume that VASP's r²SCAN gave after the learned potential's quench.", "known_error": "Against 31 measured amorphous metals it was 3% high on average, and its root-mean-square error in a change was 9%.", "g_per_cm3": 8.16}}